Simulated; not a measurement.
{"formula": "CeOF2", "space_group": "P4/mmm", "property": "effective masses", "method": {"name": "r²SCAN without spin–orbit coupling or phonons, as the bare bands' conductivity masses, averaged over each edge's carriers at 300 K", "program": "The DFT code and BoltzTraP2 26.3.1"}, "notes": ["A carrier's mass is the harmonic mean over directions.", "The distance to the next band is the least at one k-point, among the states within 0.1 eV of the edge.", "Values are capped at 50 mₑ. A heavier mass is only rough, and the interpolation's noise can make it far too light.", "The remaining notes are on the crystal's structure and ground state.", "The gap of a halide in r²SCAN is typically 25 to 35% too narrow, by our tests."], "caution": "Some of these results are doubtful; see the notes after them.", "values": {"electron_mass_mₑ": 15, "electron_masses_by_direction_mₑ": {"in the ab plane": 9.9, "along c": "over 50"}, "electron_density_of_states_mass_mₑ": 32, "effective_density_of_conduction_states_at_300_K_per_cm3": 4.5e+21, "conduction_bottom_at": "A", "distance_to_the_next_conduction_band_eV": 0.0, "hole_mass_mₑ": 1.3, "hole_masses_by_direction_mₑ": {"in the ab plane": 18, "along c": 0.45}, "hole_density_of_states_mass_mₑ": 4.1, "effective_density_of_valence_states_at_300_K_per_cm3": 2.1e+20, "valence_top_at": "Γ", "distance_to_the_next_valence_band_eV": 0.95}, "structure": {"cell": {"a": 4.566, "c": 4.15}, "sites": [["Ce", "1a", 0, 0, 0], ["O", "1b", 0, 0, 0.5], ["F", "2f", 0, 0.5, 0]], "relaxed_in": "r²SCAN", "starting_structure": "a calculated one from the Alexandria database"}, "ground_state": {"method": "r²SCAN", "program": "dft", "energy_above_hull_meV_per_atom": 96, "magnetic_order": "none"}, "notes_on_the_results": {"notes": ["Electrons, whose edge lies at A: 9.93 mₑ in the ab plane and 340 along c, with a harmonic mean of 14.7. Their density-of-states mass, with all bands and valleys, is 31.8 mₑ. Two bands meet at the edge, to within 5 meV.", "The gap of these bands, 1.98 eV, is well under HSE06's with spin–orbit coupling, 3.58, so their edges may be other states than the real ones, or have other shapes.", "The conduction band may be cerium's 4f, which r²SCAN misplaces.", "The remaining notes are on the crystal's structure and ground state.", "Another structure of this formula, one from our own calculations in space group P6_3/mmc, lies 80 meV per atom below the crystal."], "on_the_method": {"known_error": "We have no test on bands as narrow as its electrons', whose masses depend strongly on the functional, and whose real carriers often hop as small polarons."}}, "run_times": {"this_property": ["r²SCAN single point with band energies, 7 runs (4 atoms, 96 k-points): from 6 s (bands at 239 k-points) to 14 s (bands at 320 k-points) on 4 vCPUs (Intel Xeon), summing to 61 s.", "BoltzTraP2, band interpolation and Boltzmann transport (4 atoms, 8 bands, 746 irreducible k-points): 36 s on 4 vCPUs (AMD EPYC).", "Together these used 6.5 vCPU-minutes."]}}